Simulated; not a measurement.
{"formula": "Mg6TiO8", "space_group": "Fm-3m", "property": "orbital make-up of the electronic states", "method": {"name": "r²SCAN, with Löwdin's projections of the states", "program": "our DFT code", "known_error": "In our tests on 61 crystals, our DFT code and VASP agreed within 0.05 eV on a centre and 1 point on a share nine times in ten, but another choice of orbitals often changes a share by 10 to 60% of itself, and typically moves a centre by 0.1 eV, or by 0.3 for an early metal's d and 0.7 for a metal's p."}, "notes": ["Our DFT code projects the states on free atoms' orbitals, made orthogonal by Löwdin's method, and our own script averages over energy, so counts and shares are approximate.", "A shell's centre is the mean energy of the middle 80% of its filled states, over all its element's atoms, and its marks are the means around their 10% and 90% points. Its count includes its share of the bonds, so a formally empty shell has one too.", "What a shell has below the lowest energy that is counted, as in the 2s bands of N, O and F, is left out, so its count can be short.", "Energies are from the valence-band top, and states are counted down to −12 eV. A shell may have gaps between its marks, so its centre is a mean and needn't be a level. Weight in a distant band can pull a mark far out, and the centre too.", "The shares of the highest filled and the lowest empty state are means over any states that are degenerate with them. Those within 0.3 eV can differ, since a flatter band nearby can outweigh that state.", "The rest of the states lies in shells that aren't named, such as most elements' outer s, or in no orbital, as between the atoms. Most metals' empty p shells aren't projected on, so their neighbours' counts and shares take in part of that weight.", "The remaining notes are on the crystal's structure and ground state.", "In a wide-gap oxide of Ti, V, Nb, Ta, Mo or W, the gap in r²SCAN is typically 0 to 15% below the measured edge of absorption, by our tests."], "values": {"filled_shells": {"Ti 3d": {"electrons_per_atom": 2.0, "centre_eV": -2.98, "lower_mark_eV": -4.4, "upper_mark_eV": -1.7}, "O 2p": {"electrons_per_atom": 5.4, "centre_eV": -1.9, "lower_mark_eV": -3.9, "upper_mark_eV": -0.5}}, "shares_within_0.3_eV_of_the_valence_band_top_percent": {"O 2p": 98, "the rest": 2}, "shares_within_0.3_eV_of_the_conduction_band_bottom_percent": {"Ti 3d": 81, "O 2p": 14, "the rest": 4}, "shares_of_the_highest_filled_state_percent": {"O 2p": 99, "the rest": 1}, "shares_of_the_lowest_empty_state_percent": {"Ti 3d": 84, "O 2p": 10, "the rest": 7}}, "structure": {"cell": {"a": 8.427}, "sites": [["Mg", "24d", 0, 0.25, 0.25], ["Ti", "4a", 0, 0, 0], ["O", "8c", 0.25, 0.25, 0.25], ["O", "24e", 0.2319, 0, 0]], "relaxed_in": "r²SCAN", "starting_structure": "a calculated one, made by putting other elements into a structure from the Materials Project or the Crystallography Open Database and relaxing it with the learned potential PET-OMat"}, "ground_state": {"method": "r²SCAN", "program": "our DFT code", "energy_above_hull_meV_per_atom": 32, "magnetic_order": "none"}, "run_times": {"this_property": ["Our DFT code, r²SCAN single point with density of states (15 atoms, 5×5×5 k-mesh, 12×12×12 k-mesh for the density of states): 4 s on 16 vCPUs (AMD EPYC)."]}}